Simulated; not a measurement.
{"formula": "MnNi2P", "space_group": "Pnma", "property": "magnetic ground state among collinear orders", "method": {"name": "r²SCAN", "program": "dft", "known_error": "On metals of V to Ni other than oxides and halides in our tests, it told rightly whether a magnet has a net moment or is an antiferromagnet in 82 of 96, made strong magnets' net moments 14% too large on average, and gave moments to 13 of 22 that have no magnetic order. Its competing phases and elements may have used any of our builds. Put on one zero, their energies agreed within 0.13 meV per atom in nine of ten, but about one magnetic run in fifty ended in another state."}, "notes": ["The moments are spins alone, and a site's is that within a sphere whose radius is about 0.4 of its atom's shortest bond.", "Plain r²SCAN's moments in the antiferromagnetic metals that we tested were about right where the measured ones are large, but 1 to 2 μB too high where those are about 2 μB or less. Plain r²SCAN also gives moments, small or large, to many metals that have no magnetic order."], "caution": "Some of these results are doubtful; see the notes after them.", "structure": {"cell": {"a": 6.464, "b": 6.287, "c": 4.628}, "sites": [["Mn", "4c", 0.0327, 0.25, 0.1163], ["Ni", "8d", 0.1756, 0.0527, 0.6047], ["P", "4c", 0.3839, 0.25, 0.8794]], "relaxed_in": "r²SCAN", "starting_structure": "a calculated one from the Alexandria database"}, "values": {"magnetic_order": "antiferromagnetic", "kind_of_order_is_decided_in_this_method": true, "net_moment_μB_per_formula_unit": 0.0, "site_moments_μB": {"Mn": [3.72, -3.72], "Ni": [0.12, -0.12], "P": [0.04, -0.04]}, "list_of_orders": [{"order": "the ground state's order (spins opposed in half of the Mn–Mn pairs at 3.35 Å, half at 3.46 Å, half at 4.76 Å and none at 4.81 Å)", "energy_meV_per_magnetic_atom": -37}, {"order": "parallel spins", "energy_meV_per_magnetic_atom": 0}, {"order": "spins opposed in all of the Mn–Mn pairs at 3.35 Å, none at 3.46 Å, all at 4.76 Å and all at 4.81 Å", "energy_meV_per_magnetic_atom": 6.0}, {"order": "spins opposed in all of the Mn–Mn pairs at 3.35 Å, all at 3.46 Å, all at 4.76 Å and none at 4.81 Å", "energy_meV_per_magnetic_atom": 9.8}]}, "ground_state": {"method": "r²SCAN", "program": "dft", "energy_above_hull_meV_per_atom": 0}, "notes_on_the_results": {"notes": ["By their coarse meshes of k-points, the list's energies can be several meV off.", "Spins are opposed in half of the Mn–Mn pairs at 3.35 Å and in half at 3.46 Å.", "This is the lowest state found from 13 collinear starts. The list's distances and energies, per Mn, are from rougher runs with fewer k-points, on the structure relaxed from parallel spins. With the two compared states relaxed and with the full k-points, this state lies 39 meV per Mn below parallel spins. The list leaves out further states, from +12.9 up.", "By our own fit to the orders' energies, the couplings compete. So a non-collinear order, which this search leaves out, may be lower.", "In its magnetic order, a distortion shifts atoms by up to 0.02 Å, which is averaged out in the structure that is given."]}}